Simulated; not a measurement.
{"formula": "Gd2B5", "space_group": "P2_1/c", "property": "relaxed structure and formation energy", "method": {"name": "r²SCAN", "program": "dft", "known_error": "On alloys and other crystals with few anions or none in our tests, it missed measured formation enthalpies by 0.05 eV per atom and volumes by 1.5% on average. Its competing phases and elements may have used one too. Put on one zero, their energies agreed within 0.13 meV per atom in nine of ten, but about one magnetic run in fifty ended in another state."}, "notes": ["A learned potential took the relaxation's first steps, and DFT finished it. No distortion of lower symmetry was looked for, except any that an order of spins or orbitals brings, so the crystal may be unstable against one.", "The hull is built from a list of measured and predicted phases of these elements, in the same method. Most of those were relaxed by a learned potential and then loosely by DFT, which in a few left the potential's cell as it was.", "The states at the Fermi level are averaged over about 0.1 eV.", "A label such as Gd1 counts that element's sites, in the structure's order.", "The formation energy is relative to ferromagnetic hcp Gd and α-rhombohedral B.", "Our list of phases has no other structure of this formula, so none was compared.", "r²SCAN can choose the wrong magnetic order in a metal."], "values": {"formation_energy_eV_per_atom": -0.624, "energy_above_hull_meV_per_atom": 0, "cohesive_energy_eV_per_atom": 6.2, "band_gap_eV": 0.0, "states_at_fermi_level_per_eV_per_atom": 0.16, "unenhanced_sommerfeld_coefficient_mJ_per_K2_per_mol_of_atoms": 0.38, "density_g_per_cm3": 6.84, "volume_Å3_per_atom": 12.79, "magnetic_order": "antiferromagnetic", "kind_of_order_is_decided_in_this_method": true, "net_moment_μB_per_formula_unit": 0.0, "dimensions_of_bonding": 3, "is_polar": false, "nearest_neighbours_Å": {"B–B": 1.65, "Gd–B": 2.63}, "neighbours": {"Gd1": "12 B at 2.64 to 3.05 Å and 7 Gd at 3.62 to 3.80 Å", "Gd2": "12 B at 2.63 to 2.90 Å and 7 Gd at 3.62 to 3.80 Å", "B1": "2 B at 1.65 and 1.66 Å (135° apart) and 6 Gd at 2.70 to 3.05 Å", "B2, B3 and B4": "5 B at 1.66 to 1.82 Å and 4 Gd at 2.63 to 2.71 Å", "B5": "3 B (2 at 1.74 and 1 at 1.83 Å) and 6 Gd at 2.77 to 2.92 Å"}, "lowest_mixture_of_other_formulas": [{"formula": "GdB4", "space_group": "P4/mbm", "share_of_atoms": 0.714, "formation_energy_eV_per_atom": -0.646, "structure_is_from": "the Materials Project"}, {"formula": "GdB", "space_group": "Cmcm", "share_of_atoms": 0.286, "formation_energy_eV_per_atom": -0.425, "structure_is_from": "Alexandria"}], "energy_above_that_mixture_meV_per_atom": -41}, "measured": ["Measured at an unlisted temperature: a = 7.136 Å, b = 7.159 Å, c = 7.183 Å and β = 102.68° (Zeitschrift für Naturforschung B 42, 935, 1987; COD 7209485). The relaxed volume is the same. In the measured cell, the relaxed fractional coordinates put every atom within 0.06 Å of its measured place.", "Measured: density 6.74 g/cm³ (monoclinic, theoretical density).", "Measured: volume 12.79 Å³/atom (diffraction)."], "structure": {"cell": {"a": 7.126, "b": 7.163, "c": 7.178, "beta": 102.23}, "sites": [["Gd", "4e", 0.2317, 0.191, 0.1301], ["Gd", "4e", 0.2399, 0.6844, 0.2569], ["B", "4e", 0.0775, 0.5069, 0.9298], ["B", "4e", 0.3157, 0.5016, 0.9623], ["B", "4e", 0.4971, 0.1728, 0.4603], ["B", "4e", 0.4972, 0.5386, 0.8266], ["B", "4e", 0.4996, 0.5901, 0.5902]], "relaxed_in": "r²SCAN", "before_relaxation": {"source": "a measured one from the Crystallography Open Database", "space_group": "P2_1/c", "cell": {"a": 7.136, "b": 7.159, "c": 7.183, "beta": 102.68}, "sites": [["Gd", "4e", 0.2301, 0.19, 0.1265], ["Gd", "4e", 0.2402, 0.6843, 0.2558], ["B", "4e", 0.071, 0.509, 0.925], ["B", "4e", 0.313, 0.502, 0.963], ["B", "4e", 0.493, 0.174, 0.457], ["B", "4e", 0.498, 0.541, 0.829], ["B", "4e", 0.498, 0.59, 0.591]]}}, "notes_on_the_results": {"notes": ["The relaxed crystal is itself among the listed phases, one from the Materials Project, and the Materials Project or the COD lists a sample in its space group."]}, "run_times": {"relaxation_and_ground_state": ["The learned potential PET-OMat, first guess at the structure, which DFT may not use (28 atoms): 10 s on 4 vCPUs (AMD EPYC).", "r²SCAN single point, 57 runs (spin-polarised): from 13 s (28 atoms, 30 k-points) to 2.9 min (28 atoms, 280 k-points) on 16 vCPUs (AMD EPYC), summing to 52 min.", "r²SCAN relaxation, 3 runs (28 atoms, 126 k-points, spin-polarised): from 50 s (6 steps) to 2.1 min (4 steps) on 16 vCPUs (AMD EPYC), summing to 4.5 min.", "r²SCAN single point with band energies (28 atoms, 240 k-points, bands at 199 k-points, spin-polarised): 3.8 min on 16 vCPUs (AMD EPYC).", "Together these used 16 vCPU-hours."]}}